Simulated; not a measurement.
{"formula": "Al2GeS4", "space_group": "Cccm", "property": "band gap under pressure", "method": {"name": "r²SCAN, from cells of slightly less and more volume with the shape and atoms relaxed, at 0 K", "program": "dft", "known_error": "In our tests of r²SCAN on nine mostly stiff crystals without moments, the gap's dE/d ln V was on average 1.0 eV from the measured one and its dE/dP 7 meV per GPa, though a soft crystal's error per GPa can be many times that."}, "notes": ["The remaining notes are on the crystal's structure and ground state.", "The gap in r²SCAN is typically 20 to 30% too narrow, by our tests."], "caution": "Some of these results are doubtful; see the notes after them.", "values": {"gap_slope_with_pressure_meV_per_GPa": null, "gap_slope_with_log_volume_eV": null, "least_direct_gap_slope_with_log_volume_eV": null, "hydrostatic_bulk_modulus_GPa": 45.6}, "structure": {"cell": {"a": 5.944, "b": 9.948, "c": 9.92}, "sites": [["Al", "8l", 0.0016, 0.265, 0], ["Ge", "4a", 0, 0, 0.25], ["S", "8k", 0.25, 0.25, 0.1719], ["S", "8l", 0.2266, 0.9201, 0]], "relaxed_in": "r²SCAN", "starting_structure": "a guess, made by putting other elements into another crystal's structure, and relaxing or resizing it with learned potentials"}, "ground_state": {"method": "r²SCAN", "program": "dft", "energy_above_hull_meV_per_atom": 128, "band_gap_eV": 2.4, "magnetic_order": "none"}, "notes_on_the_results": {"notes": ["With 2% less and more volume (steps of 0.02 in ln V), and the shape and atoms relaxed, the pressure changes by +0.95 and −0.87 GPa, which is a bulk modulus of 45.6 GPa. Each 1% of volume changes a by 0.17%, b by 0.45% and c by 0.38%.", "The r²SCAN gap changes by +28 meV when squeezed and by −51 meV when stretched. Those make no single slope. The squeezed side alone gives a dE/d ln V of −1.42 eV and the stretched side −2.56, and neither counts as a result.", "The least direct gap changes by +42 meV when squeezed and by −51 meV when stretched. Those make no single slope. The squeezed side alone gives a dE/d ln V of −2.09 eV and the stretched side −2.56, and neither counts as a result.", "A small strain leads to a lower energy, so the structure may be unstable, and these results are for it with its symmetry kept."]}, "run_times": {"this_property": ["r²SCAN relaxation in a fixed cell, 6 runs (14 atoms, 144 k-points): from 7 s (1 step) to 14 s (4 steps) on 16 vCPUs (AMD EPYC), summing to 65 s.", "r²SCAN single point with band energies, 3 runs (14 atoms, 32 k-points): from 6 s (bands at 53 k-points) to 8 s (bands at 52 k-points) on 16 vCPUs (AMD EPYC), summing to 20 s.", "Together these used 23 vCPU-minutes."]}}